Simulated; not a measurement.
{"formula": "Mn", "space_group": "P4_132", "property": "phonon spectrum", "method": {"name": "harmonic phonons by finite displacements in r²SCAN", "program": "The DFT code for the forces and phonopy 4.13 for the interpolation, with our own scripts for the force constants and sums", "known_error": "In our tests on crystals that r²SCAN makes magnetic metals, the highest optical frequency at Γ, without any longitudinal shift, was typically 4% from the measured one and at worst 19% (12 crystals), but it gave a stable ferromagnet (hcp Co) a large imaginary mode in two programs."}, "notes": ["The force constants are from frozen waves at 6 distinct wavevectors, on a superlattice that is at least 13 Å across.", "The k-mesh stands for a supercell 46 Å across, and not the 48 or more that we aim at in a metal, to keep within our limits on one calculation's memory and time.", "Its magnetic state has less symmetry than its space group, as has any distortion that comes with it, which can split modes, and where it makes two kinds of one named point, the softer is listed.", "The electrons are smeared by 0.15 eV, which weakens any anomaly that comes from the Fermi surface.", "The sums over the modes are given whether or not the crystal survives to each temperature, and leave out anharmonicity, thermal expansion, the electrons' part and the spins' part.", "The k-points can move a metal's low modes far: in our tests a denser mesh raised one by half in one metal, and made a large imaginary one real in another.", "An instability that the Fermi surface causes between the calculated wavevectors could be missed, as could a weak one to a uniform strain.", "The Debye temperature is that of a Debye spectrum with the same mean frequency, and can lie far from the usual one, which rests on the sound waves.", "The dispersion's lines are in the reciprocal axes of the conventional cell, and run from Γ up to the wave that doubles the primitive cell. A point with * is interpolated, which is least sure for the lowest branches, and can make a real mode imaginary. The moments make some equivalent directions unlike. Each line is only one of those, and its indices don't say which.", "The remaining notes are on the crystal's structure and ground state.", "A real form can lie above another if it is made at high pressure or temperature. DFT can also misrank two forms, as r²SCAN puts rutile above anatase, and hcp Co above bcc.", "r²SCAN can give a metal moments that are too large, or that the real one lacks, and can choose the wrong order.", "r²SCAN's large moments on Mn made several metals' volumes over 5% too large in our tests."], "caution": "The crystal's structure or ground state is in some doubt; see the notes after the results.", "structure": {"cell": {"a": 6.586}, "sites": [["Mn", "8c", 0.0594, 0.0594, 0.0594], ["Mn", "12d", 0.125, 0.1975, 0.4475]], "relaxed_in": "r²SCAN", "starting_structure": "a measured one from the Crystallography Open Database"}, "values": {"has_imaginary_modes": false, "highest_frequency_cm-1": 304, "optical_frequencies_at_gamma_cm-1": [89, 89, 92, 129, 133, 141, 141, 143, 143, 143, 147, 153, 154, 156, 158, 161, 161, 161, 167, 169, 169, 177, 179, 179, 180, 182, 183, 184, 188, 190, 193, 193, 201, 202, 202, 205, 207, 207, 208, 208, 217, 219, 219, 221, 231, 237, 240, 241, 241, 242, 246, 246, 258, 285, 296, 296, 304], "frequencies_at_zone_boundary_cm-1": {"X": [69, 69, 83, 83, 89, 89, 116, 116, 125, 125, 141, 141, 149, 149, 150, 150, 155, 155, 159, 159, 160, 160, 169, 169, 175, 175, 177, 177, 183, 183, 184, 184, 190, 190, 198, 198, 204, 204, 207, 207, 217, 217, 222, 222, 224, 224, 228, 228, 231, 231, 239, 239, 241, 241, 256, 256, 287, 287, 302, 302], "M": [79, 79, 84, 84, 104, 104, 118, 118, 125, 125, 133, 133, 142, 142, 142, 142, 160, 160, 162, 162, 165, 165, 167, 167, 174, 174, 179, 179, 181, 181, 185, 185, 187, 187, 195, 195, 205, 205, 208, 208, 211, 211, 217, 217, 225, 225, 232, 232, 235, 235, 244, 244, 245, 245, 250, 250, 287, 287, 300, 300], "R": [97, 97, 97, 97, 106, 106, 106, 106, 126, 126, 126, 126, 140, 140, 140, 140, 149, 149, 149, 149, 172, 172, 172, 172, 182, 182, 182, 182, 190, 190, 190, 190, 199, 199, 199, 199, 205, 205, 205, 205, 213, 213, 213, 213, 217, 217, 217, 217, 233, 233, 233, 233, 249, 249, 249, 249, 297, 297, 297, 297]}, "dispersion_cm-1": {"(ζ, 0, 0)": {"ζ = 0": [0, 0, 0, 89, 89, 92, 129, 133, 141, 141, 143, 143, 143, 147, 153, 154, 156, 158, 161, 161, 161, 167, 169, 169, 177, 179, 179, 180, 182, 183, 184, 188, 190, 193, 193, 201, 202, 202, 205, 207, 207, 208, 208, 217, 219, 219, 221, 231, 237, 240, 241, 241, 242, 246, 246, 258, 285, 296, 296, 304], "ζ = 1/4*": [42, 45, 58, 79, 82, 108, 114, 123, 136, 137, 141, 143, 148, 150, 151, 151, 158, 158, 161, 161, 162, 164, 168, 171, 172, 175, 175, 177, 181, 185, 186, 188, 189, 192, 194, 199, 199, 204, 205, 208, 212, 214, 215, 219, 220, 223, 226, 228, 232, 235, 238, 240, 244, 246, 253, 257, 284, 292, 298, 304], "ζ = 1/2": [69, 69, 83, 83, 89, 89, 116, 116, 125, 125, 141, 141, 149, 149, 150, 150, 155, 155, 159, 159, 160, 160, 169, 169, 175, 175, 177, 177, 183, 183, 184, 184, 190, 190, 198, 198, 204, 204, 207, 207, 217, 217, 222, 222, 224, 224, 228, 228, 231, 231, 239, 239, 241, 241, 256, 256, 287, 287, 302, 302]}, "(ζ, ζ, 0)": {"ζ = 0": [0, 0, 0, 89, 89, 92, 129, 133, 141, 141, 143, 143, 143, 147, 153, 154, 156, 158, 161, 161, 161, 167, 169, 169, 177, 179, 179, 180, 182, 183, 184, 188, 190, 193, 193, 201, 202, 202, 205, 207, 207, 208, 208, 217, 219, 219, 221, 231, 237, 240, 241, 241, 242, 246, 246, 258, 285, 296, 296, 304], "ζ = 1/4*": [52, 59, 73, 83, 92, 105, 113, 125, 127, 130, 136, 138, 142, 144, 150, 152, 154, 158, 160, 162, 165, 167, 170, 171, 175, 177, 178, 180, 182, 183, 186, 187, 189, 192, 195, 196, 199, 203, 206, 207, 210, 215, 215, 218, 222, 225, 227, 231, 234, 236, 238, 242, 244, 246, 250, 254, 286, 292, 298, 302], "ζ = 1/2": [79, 79, 84, 84, 104, 104, 118, 118, 125, 125, 133, 133, 142, 142, 142, 142, 160, 160, 162, 162, 165, 165, 167, 167, 174, 174, 179, 179, 181, 181, 185, 185, 187, 187, 195, 195, 205, 205, 208, 208, 211, 211, 217, 217, 225, 225, 232, 232, 235, 235, 244, 244, 245, 245, 250, 250, 287, 287, 300, 300]}, "(ζ, ζ, ζ)": {"ζ = 0": [0, 0, 0, 89, 89, 92, 129, 133, 141, 141, 143, 143, 143, 147, 153, 154, 156, 158, 161, 161, 161, 167, 169, 169, 177, 179, 179, 180, 182, 183, 184, 188, 190, 193, 193, 201, 202, 202, 205, 207, 207, 208, 208, 217, 219, 219, 221, 231, 237, 240, 241, 241, 242, 246, 246, 258, 285, 296, 296, 304], "ζ = 1/4*": [64, 67, 71, 93, 99, 108, 112, 120, 129, 131, 131, 136, 137, 139, 148, 150, 152, 156, 159, 163, 166, 167, 172, 173, 175, 178, 180, 180, 182, 183, 185, 188, 190, 195, 197, 199, 201, 202, 202, 203, 211, 214, 217, 219, 222, 223, 226, 229, 230, 237, 240, 241, 244, 249, 251, 251, 287, 294, 297, 303], "ζ = 1/2": [97, 97, 97, 97, 106, 106, 106, 106, 126, 126, 126, 126, 140, 140, 140, 140, 149, 149, 149, 149, 172, 172, 172, 172, 182, 182, 182, 182, 190, 190, 190, 190, 199, 199, 199, 199, 205, 205, 205, 205, 213, 213, 213, 213, 217, 217, 217, 217, 233, 233, 233, 233, 249, 249, 249, 249, 297, 297, 297, 297]}}, "density_of_states": {"bin_width_cm-1": 20, "percent_of_modes": [0, 0, 1, 3, 4, 5, 8, 11, 14, 15, 13, 11, 9, 0, 5, 2]}, "mean_frequency_cm-1": 184, "debye_temperature_of_the_mean_frequency_K": 354, "widest_gap_cm-1": 26, "branch_groups": [{"branches": 56, "range_cm-1": [0, 258]}, {"branches": 4, "range_cm-1": [284, 304]}], "zero_point_energy_meV_per_atom": 34.3, "vibrational_free_energy_meV_per_atom": {"50 K": 34, "100 K": 32, "200 K": 16, "298 K": -10, "600 K": -134, "1000 K": -356}, "vibrational_entropy_J_per_K_mol_atoms": {"50 K": 1.8, "100 K": 8.4, "200 K": 21.1, "298 K": 30.1, "600 K": 46.9, "1000 K": 59.5}, "isochoric_heat_capacity_J_per_K_mol_atoms": {"50 K": 4.9, "100 K": 14.4, "200 K": 21.4, "298 K": 23.2, "600 K": 24.5, "1000 K": 24.8}, "isochoric_specific_heat_at_298_K_J_per_g_K": 0.423, "mean_on_site_force_constant_N_per_m": {"Mn": 120}, "rms_displacement_along_one_axis_at_298_K_Å": {"Mn": 0.079}, "rms_displacement_along_one_axis_at_0_K_Å": {"Mn": 0.043}}, "measured": ["The measured heat capacity is 26.78 ± 0.8 J/(K·mol of atoms), at 298.15 K, from a critical evaluation of measurements (assessed by Desai, Journal of Physical and Chemical Reference Data, 1987).", "The measured standard entropy is 34.91 J/(K·mol of atoms), at 298.15 K, by integrating assessed heat capacities (assessed by Desai, Journal of Physical and Chemical Reference Data, 1987).", "A measured heat capacity is at constant pressure, and so tends to lie above one at constant volume. It also includes any share of the spins and of the conduction electrons.", "A measured entropy includes any share of the spins and of the conduction electrons, and what expansion adds, which a value at a fixed volume leaves out.", "Measured: Debye temperature 330 K (β, resistivity, from data between one third of the Debye temperature and the Debye temperature).", "Measured: Debye temperature 330 K (β-Mn).", "Measured: heat capacity 26.5 J/(mol K) (β).", "Measured: heat capacity 27.4 J/(mol K) (β, 298 K).", "Measured: standard entropy 8.22 cal/(mol K), or 34.4 J/(K·mol of atoms) (β, 298 K).", "Measured: standard entropy 8.22 cal/(mol K) (β, 298 K)."], "ground_state": {"method": "r²SCAN", "program": "dft", "energy_above_hull_meV_per_atom": 21, "magnetic_order": "antiferromagnetic"}, "notes_on_the_results": {"notes": ["The zone's boundary is listed only where a wave doubles the cell. The softest mode there moves the atoms mostly across the wavevector.", "The forces are those of its calculated antiferromagnetic order at 0 K.", "The remaining notes are on the crystal's structure and ground state.", "Its volume ends 13% larger than in the measured structure from which it began, which is beyond the usual error.", "The crystal lies 21 meV per atom above another structure of this formula, in space group Im-3m.", "A non-collinear magnetic order, of which none was calculated, is likely to be lower.", "In its magnetic order, a distortion strains the crystal by up to 0.9% and shifts atoms by up to 0.04 Å, which is averaged out in the structure that is given."]}, "run_times": {"this_property": ["r²SCAN single point, 71 runs (spin-polarised): from 62 s (20 atoms, 256 k-points) to 17 min (40 atoms, 128 k-points) on 16 vCPUs, summing to 7.3 h.", "phonopy, phonon spectrum and thermal properties from given force constants (20 atoms): 1 s on 4 vCPUs (AMD EPYC).", "phonopy, phonon density of states from given force constants (20 atoms): 2 s on 4 vCPUs (AMD EPYC).", "phonopy, phonon dispersion from given force constants (20 atoms): 2 s on 4 vCPUs (AMD EPYC).", "Together these used 117 vCPU-hours."]}}